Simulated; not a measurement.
{"formula": "TaC", "space_group": "Fm-3m", "property": "relaxed structure and ground state", "method": {"name": "BLYP", "program": "dft", "in_general": "The crystal is relaxed with density functional theory in a plane-wave PAW code, using BLYP, a GGA functional, with spin. DFT starts from a learned potential's guess (PET-MAD or PET-OMat) where that lies near the starting structure, and from the starting structure too where the guess goes far. A few collinear magnetic orders are tried wherever a moment survives, and the relaxation keeps the starting symmetry unless such an order lowers it. All this is at 0 K, for perfectly ordered crystals, without zero-point energy, spin–orbit coupling, a Hubbard U or long-range dispersion forces."}, "structure": {"cell": {"a": 4.524}, "sites": [["Ta", "4a", 0, 0, 0], ["C", "4b", 0.5, 0.5, 0.5]], "relaxed_in": "BLYP", "starting_structure": "a measured one from the Crystallography Open Database", "before_relaxation": {"space_group": "Fm-3m", "cell": {"a": 4.454}, "sites": [["Ta", "4a", 0, 0, 0], ["C", "4b", 0.5, 0.5, 0.5]]}}, "values": {"volume_Å3_per_atom": 11.57, "density_g_per_cm3": 13.84, "formation_energy_eV_per_atom": -0.513, "band_gap_eV": 0.0, "magnetic_order": "none"}, "measured": ["Measured at an unlisted temperature: a = 4.454 Å (Wyckoff, Crystal Structures, volume 1, 1963; COD 9008731). The relaxed volume is 4.8% larger."], "notes_on_the_results": {"notes": ["Relaxed TaC: space group Fm-3m, 2 atoms in the primitive cell, 11.57 Å³ per atom, 13.84 g/cm³", "Neighbours: Ta has 6 C at 2.26 Å and 12 Ta at 3.20 Å [TaC₆ octahedron]. C has 6 Ta at 2.26 Å.", "Formation energy: −0.513 eV per atom, from bcc Ta (space group Im-3m) and graphite (space group P6_3/mmc).", "Magnetism: no moments. No lower state came from starting with parallel spins.", "Band gap (BLYP): none, so it is a metal. The density of states at the Fermi level, averaged over about 0.1 eV, is 0.34 per eV per atom."]}, "run_times": {"this_calculation": ["BLYP single point, 4 runs (2 atoms): from 1 s (7×7×7 k-mesh, spin-polarised) to 2 s (13×13×13 k-mesh, spin-polarised, light settings) on 4 vCPUs (AMD EPYC), summing to 5 s.", "BLYP relaxation, 2 runs (2 atoms): 5 s (16×16×16 k-mesh, 5 steps) and 5 s (21×21×21 k-mesh, 4 steps) on 4 vCPUs (AMD EPYC).", "BLYP single point with band energies (2 atoms, 12×12×12 k-mesh, bands at 298 k-points): 2 s on 4 vCPUs (AMD EPYC).", "Together these used 68 vCPU-seconds."]}}